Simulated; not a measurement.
{"formula": "Ca3TeS2", "space_group": "Immm", "property": "band gap", "method": {"name": "HSE06, without phonons or spin–orbit coupling, but for the values that name the coupling", "program": "dft", "known_error": "In our tests on 150 semiconductors to which it gave 1 to 4 eV, HSE06 missed the measured gap by 0.3 eV on average, and was up to about 1 eV too narrow in ionic ones."}, "notes": ["The change that spin–orbit coupling makes to the gap is from HSE06 made self-consistent with it.", "In our tests on 16 gaps under 4 eV, HSE06 with the coupling was 0.2 eV narrower than measured on average, and it can be 1 eV narrower in an ionic crystal.", "Coordinates of k are in the reciprocal axes of the conventional cell."], "structure": {"cell": {"a": 4.148, "b": 5.966, "c": 12.539}, "sites": [["Ca", "2a", 0, 0, 0], ["Ca", "4i", 0, 0, 0.3163], ["Te", "2d", 0.5, 0, 0.5], ["S", "4j", 0.5, 0, 0.165]], "relaxed_in": "r²SCAN+rVV10", "starting_structure": "a calculated one from the Alexandria database"}, "values": {"band_gap_eV": 2.43, "gap_type": "indirect", "valence_top_at": "Γ", "conduction_bottom_at": "zone-boundary point k = (0.5, 0, 0.5)", "least_direct_gap_eV": 2.84, "least_direct_gap_at": "zone-boundary point k = (0, 0, 1)", "band_gap_with_spin_orbit_eV": 2.34, "least_direct_gap_with_spin_orbit_eV": 2.76}, "ground_state": {"method": "r²SCAN+rVV10", "program": "dft", "energy_above_hull_meV_per_atom": 65, "band_gap_eV": 1.94, "band_gap_with_spin_orbit_eV": 1.85, "magnetic_order": "none"}, "run_times": {"this_property": ["HSE06 single point with band energies, 2 runs (6 atoms, bands at 1 k-point): 8 s (32 k-points) and 10 s (72 k-points) on 16 vCPUs (AMD EPYC).", "HSE06+SOC single point with band energies (6 atoms, 32 k-points, bands at 1 k-point): 34 s on 16 vCPUs (AMD EPYC).", "Together these used 14 vCPU-minutes."]}}